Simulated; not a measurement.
{"formula": "SiP2O7", "space_group": "P-1", "property": "electric field gradients and quadrupole couplings", "method": {"name": "r²SCAN", "program": "dft", "known_error": "In our tests on 74 crystals, 83 quadrupole couplings of various elements lay typically 10% from the measured ones, and within 25% four times in five, though small ones can be far off."}, "notes": ["The gradients are for atoms at rest. Vzz is the tensor's principal value of largest size. A coupling is the size of eQVzz/h, for the isotope's tabulated quadrupole moment Q (Stone, IAEA, INDC(NDS)-0833, 2021). A site's number counts its element's sites in the structure's order.", "The remaining notes are on the crystal's structure and ground state.", "The gap in r²SCAN is typically 20 to 30% too narrow, by our tests."], "caution": "Some of these results are doubtful; see the notes after them.", "values": {"sites": {"Si1": {"Vzz_1e21_V_per_m2": -0.59, "asymmetry": 0.86}, "Si2": {"Vzz_1e21_V_per_m2": -0.5, "asymmetry": 0.69}, "P1": {"Vzz_1e21_V_per_m2": 4.47, "asymmetry": 0.27}, "P2": {"Vzz_1e21_V_per_m2": 5.11, "asymmetry": 0.36}, "O1": {"Vzz_1e21_V_per_m2": 12.6, "asymmetry": 0.14, "Vzz_axis": "towards a neighbouring P", "isotope": "17O", "quadrupole_coupling_size_MHz": 7.79, "highest_NQR_line_MHz": 2.33}, "O2": {"Vzz_1e21_V_per_m2": 11.7, "asymmetry": 0.37, "Vzz_axis": "at 18° to its shortest bond (to P)", "isotope": "17O", "quadrupole_coupling_size_MHz": 7.22, "highest_NQR_line_MHz": 2.11}, "O3": {"Vzz_1e21_V_per_m2": 12.0, "asymmetry": 0.29, "Vzz_axis": "at 16° to its shortest bond (to P)", "isotope": "17O", "quadrupole_coupling_size_MHz": 7.45, "highest_NQR_line_MHz": 2.2}, "O4": {"Vzz_1e21_V_per_m2": 13.0, "asymmetry": 0.55, "Vzz_axis": "at 28° to its shortest bond (to P)", "isotope": "17O", "quadrupole_coupling_size_MHz": 8.05, "highest_NQR_line_MHz": 2.29}, "O5": {"Vzz_1e21_V_per_m2": 12.4, "asymmetry": 0.2, "Vzz_axis": "at 13° to its shortest bond (to P)", "isotope": "17O", "quadrupole_coupling_size_MHz": 7.7, "highest_NQR_line_MHz": 2.29}, "O6": {"Vzz_1e21_V_per_m2": 12.5, "asymmetry": 0.25, "Vzz_axis": "at 13° to its shortest bond (to P)", "isotope": "17O", "quadrupole_coupling_size_MHz": 7.75, "highest_NQR_line_MHz": 2.3}, "O7": {"Vzz_1e21_V_per_m2": 11.6, "asymmetry": 0.36, "Vzz_axis": "at 19° to its shortest bond (to P)", "isotope": "17O", "quadrupole_coupling_size_MHz": 7.2, "highest_NQR_line_MHz": 2.11}}}, "structure": {"cell": {"a": 4.571, "b": 6.609, "c": 7.523, "alpha": 91.23, "beta": 93.47, "gamma": 104.04}, "sites": [["Si", "1a", 0, 0, 0], ["Si", "1h", 0.5, 0.5, 0.5], ["P", "2i", 0.0093, 0.6367, 0.26], ["P", "2i", 0.3906, 0.7569, 0.8114], ["O", "2i", 0.11, 0.8296, 0.1542], ["O", "2i", 0.1745, 0.3358, 0.5841], ["O", "2i", 0.1933, 0.9088, 0.8286], ["O", "2i", 0.2062, 0.535, 0.8732], ["O", "2i", 0.2821, 0.5547, 0.3141], ["O", "2i", 0.3283, 0.1929, 0.0639], ["O", "2i", 0.4467, 0.7241, 0.6169]], "relaxed_in": "r²SCAN", "starting_structure": "a guess, made by putting other elements into another crystal's structure, and relaxing or resizing it with learned potentials"}, "ground_state": {"method": "r²SCAN", "program": "dft", "energy_above_hull_meV_per_atom": 0, "magnetic_order": "none"}, "notes_on_the_results": {"notes": ["By Löwdin's projections, O1's p orbital along the axis of Vzz holds 1.51 electrons, and the two across it 1.81 each on average; O4's p orbital along the axis of Vzz holds 1.48 electrons, and the two across it 1.80 each on average; O6's p orbital along the axis of Vzz holds 1.51 electrons, and the two across it 1.81 each on average. These counts move charge from anions to cations, so they compare only between sites with like neighbours, and to about 0.03 electron. In our tests such counts followed large changes of a gradient, but not always those of about 10%.", "Where the asymmetry is near 1, Vzz's sign and axis say little."]}, "run_times": {"this_property": ["r²SCAN single point with electric field gradients (20 atoms, 192 k-points): 11 s on 16 vCPUs (Intel Xeon).", "r²SCAN single point (20 atoms, 192 k-points): 8 s on 16 vCPUs (AMD EPYC).", "Together these used 5.1 vCPU-minutes."]}}